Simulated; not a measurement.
{"formula": "HfZr3Fe4", "space_group": "P4/mmm", "property": "magnetic ordering temperature, exchange couplings and magnons", "method": {"name": "r²SCAN linear response, with a classical Monte Carlo", "program": "The DFT code and UppASD 6.0.2"}, "notes": ["The spins are turned slightly, with all the electrons free to relax, and the energy is mapped on E = −Σ J e·e over pairs of unit vectors, so a positive J favours parallel spins.", "The Curie–Weiss temperature is much rougher than an ordering temperature, and can have the wrong sign where couplings compete.", "A coupling's neighbours are the number of such pairs that an atom of its first site has, on average.", "An element's sites are numbered as they come in the structure.", "The values leave out spin–orbit coupling.", "The remaining notes are on the crystal's structure and ground state.", "r²SCAN puts the magnetic metals Cr, Fe and Co too low in energy beside many of their compounds, so one that has been made can seem unstable, most of all where that element is among its competing phases.", "r²SCAN can give a metal moments that are too large, or that the real one lacks, and can choose the wrong order."], "caution": "Some of these results are doubtful; see the notes after them.", "structure": {"cell": {"a": 3.187, "c": 12.565}, "sites": [["Hf", "1a", 0, 0, 0], ["Zr", "1b", 0, 0, 0.5], ["Zr", "2g", 0, 0, 0.2487], ["Fe", "2h", 0.5, 0.5, 0.1232], ["Fe", "2h", 0.5, 0.5, 0.3744]], "relaxed_in": "r²SCAN", "starting_structure": "a calculated one from the Alexandria database"}, "values": {"neel_temperature_K": 561, "mean_field_temperature_K": 675, "curie_weiss_temperature_K": 333, "model_keeps_the_order": true, "magnon_bandwidth_meV": 405, "fastest_magnon_speed_km_per_s": 69, "slowest_magnon_speed_km_per_s": 38, "mean_spins_by_hirshfeld_partitioning_μB": {"Fe1": 1.23, "Fe2": 1.33}, "chief_couplings": [{"pair": "Fe1–Fe1", "distance_Å": 3.09, "neighbours": 1, "spins": "opposed", "J_meV": 7.3}, {"pair": "Fe1–Fe1", "distance_Å": 3.19, "neighbours": 4, "spins": "parallel", "J_meV": 21.0}, {"pair": "Fe1–Fe1", "distance_Å": 6.37, "neighbours": 4, "spins": "parallel", "J_meV": 8.7}, {"pair": "Fe2–Fe2", "distance_Å": 3.16, "neighbours": 1, "spins": "opposed", "J_meV": 12.6}, {"pair": "Fe2–Fe2", "distance_Å": 3.19, "neighbours": 4, "spins": "parallel", "J_meV": 24.9}, {"pair": "Fe2–Fe2", "distance_Å": 6.37, "neighbours": 4, "spins": "parallel", "J_meV": 8.5}, {"pair": "Fe1–Fe2", "distance_Å": 3.16, "neighbours": 1, "spins": "opposed", "J_meV": 10.9}, {"pair": "Fe1–Fe2", "distance_Å": 4.49, "neighbours": 4, "spins": "opposed", "J_meV": -3.2}, {"pair": "Fe1–Fe2", "distance_Å": 5.5, "neighbours": 4, "spins": "opposed", "J_meV": -4.9}]}, "ground_state": {"method": "r²SCAN", "program": "dft", "energy_above_hull_meV_per_atom": 118, "magnetic_order": "antiferromagnetic"}, "notes_on_the_results": {"notes": ["In this calculation it is a metal. The spins of Fe1 and Fe2 are given the atoms' own moments, by Hirshfeld's partitioning, since the DFT code's figure for the moment that turns with each is much smaller, or of the other sign. The magnons depend on that choice, and are rough.", "All of one atom's couplings add up to: Fe1 +167, Fe2 +180 meV. In such a sum each counts as positive where it favours this order. The model fades them out between 12 and 24 Å, and each sum is of the faded ones, though the chief couplings are given whole. Couplings that aren't listed change these sums markedly. In the model, parallel spins lie 44 meV per spin above this order, with the structure held.", "In the model this order is stable against every small turn, so no spiral, canting or other order lies lower.", "The magnons are from linear spin-wave theory without anisotropy. The higher magnons would be broadened by the electrons' spin flips.", "The response is on a k-mesh of 784 points, with a smearing of 0.1 eV.", "A metal's distant couplings converge slowly. In our test on 142 metals of up to 16 atoms, by the force theorem, a k-mesh 1.5 times as fine, with the couplings faded out by 36 Å, changed the mean-field temperature by a median 1%. It changed those stiffnesses and magnon speeds that we would give as values by a median 3%, and one in ten by over 14%, and it reversed the order's stability against small turns in 9 of the metals."]}, "run_times": {"this_property": ["r²SCAN single point (8 atoms, 144 k-points, spin-polarised, light settings): 12 s on 4 vCPUs (Intel Xeon).", "r²SCAN single point with exchange couplings (8 atoms, 784 k-points, spin-polarised): 6.5 min on 16 vCPUs (Intel Xeon).", "UppASD, classical Heisenberg Monte Carlo temperature scan with the model's ground state and spin waves (4 spins and 3,656 couplings per cell, supercells of some thousands of spins): 11 min on 4 vCPUs (AMD EPYC).", "Together these used 2.5 vCPU-hours."]}}